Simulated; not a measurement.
{"guest": "In", "face": "TiSi(210)", "about": "In in place of Ti, from the face inwards. That bears on whether it gathers at the face of a growing film of TiSi, or is buried in it. The face was cut from the crystal with a = 6.52, b = 3.63, c = 4.99 Å, with Si and Ti outermost.", "method": "Plane-wave PAW DFT in VASP 6.6.1, with its usual datasets at 450 eV. rev-vdW-DF2 made the structures, from the proposals of the learned potential PET-MAD. RPBE, BEEF-vdW and r²SCAN+rVV10 are single points on those, with all lengths scaled to each one's own lattice. The face is an ideal one, in a small cell with no other defect, and energies are electronic unless they say otherwise. The slab is Ti40Si40, 10.6 Å thick with its lowest 24 atoms held, in a cell of 0.97 nm² by 24 Å. Its k-mesh is 2×2 shifted for structures and 3×4 shifted for energies, which are extrapolated from a Gaussian smearing of 0.2 eV, and have a dipole correction. The slab's runs have no spin, and each state was tested for a magnet from one start in rev-vdW-DF2. Against rev-vdW-DF2's, lengths are +1.0% in RPBE, +0.1% in BEEF-vdW, -0.2% in r²SCAN+rVV10. The guest is counted from InH3 less 3/2 H2, in the gas, and the atom that it replaces from solid Ti, which needn't be in equilibrium with this compound.", "search": "One Ti atom was replaced in each of 4 of its planes. At each site, PET-MAD relaxed 32 starts up to 1.5 Å off the site, and DFT the lowest one or two that stayed within 2.4 Å of it and left the other atoms on theirs. Any structure in which whole planes of the film had slid was set aside, even if lower, since these values are for the unfaulted film. The guest may be lower between the atoms, on top of the face, or where a neighbour has filled the site, none of which is sought here, and nor is any barrier.", "known_errors": ["Our check against measurements, mostly quoted ones, had only lone atoms in pure metals, with no halogen and only two on a lattice site. It added the interstitials' zero-point energies. For the deepest H's energy against the enthalpy of solution in the bulk, in 14 cases (H), rev-vdW-DF2 was off by a mean 0.11 eV (24% of their mean size), and by 21% in the changes between them, which met our mark. The first figure is 42% in RPBE, 52% in BEEF-vdW and 23% in r²SCAN+rVV10. For the face's state against the deepest, beside the enthalpy of segregation, in 15 cases (C, S, Si and H), rev-vdW-DF2 was off by a mean 0.29 eV (23% of their mean size), and by 56% in the changes between them, which missed our mark. The first figure is 25% in RPBE, 25% in BEEF-vdW and 30% in r²SCAN+rVV10. Those on a lattice site were off by 0.70 eV (50%) and 0.75 eV (79%), against measurements that we had marked beforehand as weak.", "In random samples, the differences between a case's states and tops moved by a mean 0.01 eV (1% of their mean size) and at most 0.10 eV, in 174 cases, with two more k-points each way in rev-vdW-DF2. Lone atoms' formation energies then moved by a mean 0.01 eV (1% of their mean size) and at most 0.14 eV, in 171 cases. The Bader charges' grid wasn't tested.", "Our DFT code, a second code with its own datasets, differed on the energies between states and tops by a mean 0.02 eV (1% of their mean size) and at most 0.14 eV, in 122 cases, and in r²SCAN+rVV10 by a mean 0.02 eV (1% of their mean size) and at most 0.15 eV, in 122 cases. It didn't repeat the formation energies.", "On lattice sites, a larger slab moved those differences in rev-vdW-DF2 by a mean 0.11 eV (13% of their mean size) and at most 0.53 eV, in 18 cases, and the formation energies by a mean 0.09 eV (5% of their mean size) and at most 0.59 eV, in 20 cases.", "Between the atoms, a larger slab moved those differences in rev-vdW-DF2 by a mean 0.08 eV (4% of their mean size) and at most 0.37 eV, in 9 cases, and the formation energies by a mean 0.05 eV (4% of their mean size) and at most 0.20 eV, in 9 cases.", "With three times the starts, on the same potential, 1 of 119 states and 1 of 15 tops were new or over 0.05 eV lower."], "sites": [{"site_under_the_outermost_atoms_Å": 0.4, "the_guest_lies": "in the site", "formation_energy_eV": {"rev-vdW-DF2": -0.53, "RPBE": -0.07, "BEEF-vdW": -0.34, "r²SCAN+rVV10": -0.34, "range": "0.46 eV, 144% of their mean size", "signs": "agree"}, "energy_over_that_at_5.1_Å_eV": {"rev-vdW-DF2": -2.48, "RPBE": -2.38, "BEEF-vdW": -2.48, "r²SCAN+rVV10": -2.5, "range": "0.12 eV, 5% of their mean size", "signs": "agree"}, "in_rev-vdW-DF2": {"move_off_the_site_Å": 0.6, "height_over_the_clean_face's_outermost_atoms_Å": 0.17, "nearest_neighbours_Å": {"Si": [2.68, 2.69, 2.76, 2.88, 2.97], "Ti": [3.21]}, "bader_charge_e": 0.31, "largest_move_of_a_film_atom_Å": 0.18, "it_and_its_neighbours_Å": "In 0.00 0.00 0.17; Si 2.47 1.02 -0.01; Si -1.59 1.95 -0.78; Si -1.56 -2.27 -0.02; Si 0.76 -2.62 -0.74; Si 0.94 -0.91 -2.50; Ti -3.04 -0.25 -0.82"}}, {"site_under_the_outermost_atoms_Å": 0.8, "the_guest_lies": "beside or over the vacancy, rather than in it", "formation_energy_eV": {"rev-vdW-DF2": 0.02, "RPBE": 0.45, "BEEF-vdW": 0.21, "r²SCAN+rVV10": 0.23, "range": "0.43 eV, 189% of their mean size", "signs": "too near zero to tell"}, "energy_over_that_at_5.1_Å_eV": {"rev-vdW-DF2": -1.93, "RPBE": -1.87, "BEEF-vdW": -1.92, "r²SCAN+rVV10": -1.93, "range": "0.06 eV, 3% of their mean size", "signs": "agree"}, "in_rev-vdW-DF2": {"move_off_the_site_Å": 0.94, "height_over_the_clean_face's_outermost_atoms_Å": 0.1, "nearest_neighbours_Å": {"Si": [2.68, 2.75, 2.77, 2.78], "Ti": [3.13, 3.21]}, "bader_charge_e": 0.27, "largest_move_of_a_film_atom_Å": 0.21, "it_and_its_neighbours_Å": "In 0.00 0.00 0.10; Si -0.68 2.59 0.11; Si 2.63 0.04 -0.71; Si -2.36 -1.16 -0.79; Si 1.77 -2.15 0.07; Ti -0.63 -3.02 -0.41; Ti 1.97 2.48 -0.39"}}, {"site_under_the_outermost_atoms_Å": 3.1, "the_guest_lies": "in the site", "formation_energy_eV": {"rev-vdW-DF2": 1.44, "RPBE": 1.86, "BEEF-vdW": 1.69, "r²SCAN+rVV10": 1.68, "range": "0.42 eV, 25% of their mean size", "signs": "agree"}, "energy_over_that_at_5.1_Å_eV": {"rev-vdW-DF2": -0.51, "RPBE": -0.45, "BEEF-vdW": -0.45, "r²SCAN+rVV10": -0.48, "range": "0.06 eV, 13% of their mean size", "signs": "agree"}, "in_rev-vdW-DF2": {"move_off_the_site_Å": 0.5, "height_over_the_clean_face's_outermost_atoms_Å": -2.65, "nearest_neighbours_Å": {"Si": [2.67, 2.67, 2.73, 2.79, 2.84, 3.07, 3.12], "Ti": [2.8, 3.11, 3.12, 3.16, 3.19, 3.22]}, "bader_charge_e": 0.2, "largest_move_of_a_film_atom_Å": 0.61, "it_and_its_neighbours_Å": "In 0.00 0.00 -2.65; Si -2.21 -1.30 -3.39; Si -0.57 2.60 -2.44; Si 1.82 -2.03 -2.53; Si 2.70 0.07 -3.35; Ti -0.31 1.34 -0.22; Si 0.33 -1.12 -0.07; Si 0.23 -0.01 -5.72; Ti -2.25 -1.14 -0.83; Ti -2.82 1.33 -2.65; Si -2.00 0.51 -4.99; Ti -0.55 -3.11 -2.66; Ti 2.58 -0.02 -0.79; Ti 2.06 2.47 -2.62"}}, {"site_under_the_outermost_atoms_Å": 5.1, "the_guest_lies": "in the site", "formation_energy_eV": {"rev-vdW-DF2": 1.95, "RPBE": 2.31, "BEEF-vdW": 2.14, "r²SCAN+rVV10": 2.16, "range": "0.36 eV, 17% of their mean size", "signs": "agree"}, "in_rev-vdW-DF2": {"move_off_the_site_Å": 0.12, "height_over_the_clean_face's_outermost_atoms_Å": -5.13, "nearest_neighbours_Å": {"Si": [2.6, 2.68, 2.69, 2.72, 2.72, 2.87, 2.9], "Ti": [3.14, 3.14]}, "bader_charge_e": 0.38, "largest_move_of_a_film_atom_Å": 0.17, "it_and_its_neighbours_Å": "In 0.00 0.00 -5.13; Si -1.62 1.92 -5.77; Si -1.53 -2.19 -4.97; Si 0.94 -0.95 -7.47; Si 2.49 1.07 -4.90; Si -0.01 -0.09 -2.41; Si 0.74 -2.70 -5.76; Si 0.93 2.00 -3.25; Ti -0.67 0.98 -8.04; Ti -3.10 -0.25 -5.61"}}], "run_times": ["rev-vdW-DF2 single points on a crystal at several volumes in VASP, 2 runs (2 to 8 atoms): 539 to 549 s each on 16 vCPUs (AMD EPYC, Intel Xeon).", "RPBE single points on a crystal at several volumes in VASP, 2 runs (2 to 8 atoms): 63 to 211 s each on 16 vCPUs (AMD EPYC, Intel Xeon).", "BEEF-vdW single points on a crystal at several volumes in VASP, 2 runs (2 to 8 atoms): 542 to 566 s each on 16 vCPUs (AMD EPYC, Intel Xeon).", "r²SCAN+rVV10 single points on a crystal at several volumes in VASP, 2 runs (2 to 8 atoms): 160 to 863 s each on 16 vCPUs (AMD EPYC).", "a search with the learned potential PET-MAD, 5 runs (80 atoms): 53 to 83 s each on 16 vCPUs (AMD EPYC).", "rev-vdW-DF2 relaxation of a slab in VASP, with the learned potential PET-MAD choosing the steps, 7 runs (80 atoms): 752 to 3,005 s each on 16 vCPUs (AMD EPYC, Intel Xeon).", "rev-vdW-DF2 single point on a slab in VASP, with Bader's charges by critic2, 5 runs (80 atoms): 4,116 to 4,687 s each on 16 vCPUs (AMD EPYC, Intel Xeon).", "RPBE, BEEF-vdW and r²SCAN+rVV10 single points on a slab in VASP, 4 runs (80 atoms): 6,242 to 28,729 s each on 16 vCPUs (AMD EPYC, Intel Xeon).", "rev-vdW-DF2 test for spin in VASP, 5 runs (80 atoms): 1,394 to 12,674 s each on 16 vCPUs (AMD EPYC).", "a run of VASP, with no result as it passed its time limit: 54,004 s on 16 vCPUs (AMD EPYC).", "RPBE, BEEF-vdW and r²SCAN+rVV10 single points on a slab in VASP (80 atoms): 12,583 s on 32 vCPUs (Intel Xeon).", "rev-vdW-DF2 relaxation of a molecule, and its single points in four functionals, in VASP, 2 runs (2 to 4 atoms): 132 to 344 s each on 16 vCPUs (AMD EPYC)."]}